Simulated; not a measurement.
{"formula": "HfAg", "space_group": "P4/nmm", "property": "electric field gradients and quadrupole couplings", "method": {"name": "r²SCAN", "program": "dft", "known_error": "In our tests on 74 crystals, 83 quadrupole couplings of various elements lay typically 10% from the measured ones, and within 25% four times in five, though small ones can be far off."}, "notes": ["The gradients are for atoms at rest. Vzz is the tensor's principal value of largest size. A coupling is the size of eQVzz/h, for the isotope's tabulated quadrupole moment Q (Stone, IAEA, INDC(NDS)-0833, 2021).", "Spin–orbit coupling is left out, which can move the gradients at and beside Hf. In our tests it moved some heavy elements' by next to nothing, and Bi's in Bi₂Se₃ by over half."], "caution": "Some of these results are doubtful; see the notes after them.", "values": {"sites": {"Hf": {"Vzz_1e21_V_per_m2": 14.5, "asymmetry": 0.0, "Vzz_axis": "along c (towards a neighbouring Ag)", "isotope": "177Hf", "quadrupole_coupling_size_MHz": 1178, "highest_NQR_line_MHz": 253}, "Ag": {"Vzz_1e21_V_per_m2": -4.46, "asymmetry": 0.0}}}, "structure": {"origin_choice": 2, "cell": {"a": 3.423, "c": 6.592}, "sites": [["Hf", "2c", 0.25, 0.25, 0.1415], ["Ag", "2c", 0.25, 0.25, 0.6145]], "relaxed_in": "r²SCAN", "starting_structure": "a calculated one from the Materials Project"}, "ground_state": {"method": "r²SCAN", "program": "dft", "energy_above_hull_meV_per_atom": 0, "magnetic_order": "none"}, "notes_on_the_results": {"notes": ["At Ag, a coarser mesh of k-points may change the gradient by up to a quarter, or by 0.04 × 10²¹ V/m² where it is small."]}, "run_times": {"this_property": ["r²SCAN single point with electric field gradients (4 atoms, 12,696 k-points): 9 s on 16 vCPUs (AMD EPYC).", "r²SCAN single point with electric field gradients (4 atoms, 5,202 k-points): 21 s on 4 vCPUs (AMD EPYC).", "Together these used 3.8 vCPU-minutes."]}}